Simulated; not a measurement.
{"formula": "ZnZrF6", "space_group": "R-3", "property": "phonon spectrum", "method": {"name": "harmonic phonons by finite displacements in r²SCAN", "program": "The DFT code for the forces and phonopy 4.13 for the interpolation, with our own scripts for the force constants and sums", "known_error": "In our tests of r²SCAN on insulators without moments, the highest optical frequency at Γ, without any longitudinal shift, was typically 1.3% from the measured one (91 crystals) and the entropy at 298 K 1.2% (62), with nine in ten within about 6 and 4%, but one soft polar mode was 30% too low."}, "notes": ["The force constants are from frozen waves at 4 distinct wavevectors, on a superlattice that is at least 10 Å across.", "The LO–TO splitting is from Born charges and ε∞ found by perturbation theory with r²SCAN.", "The sums over the modes are given whether or not the crystal survives to each temperature, and leave out anharmonicity and thermal expansion.", "An instability between the calculated wavevectors could be missed, as could a weak one to a uniform strain.", "The Debye temperature is that of a Debye spectrum with the same mean frequency, and can lie far from the usual one, which rests on the sound waves.", "The dispersion's lines are in the reciprocal axes of the conventional cell, and run from Γ up to the wave that doubles the primitive cell. A point with * is interpolated, which is least sure for the lowest branches, and can make a real mode imaginary. At ζ = 0 the longitudinal modes have their shift for that direction.", "Wavevectors q are in the reciprocal axes of the conventional cell.", "The remaining notes are on the crystal's structure and ground state.", "The gap of a halide in r²SCAN is typically 25 to 35% too narrow, by our tests."], "values": {"has_imaginary_modes": false, "highest_frequency_cm-1": 648, "optical_frequencies_at_gamma_cm-1": [88, 88, 131, 131, 149, 162, 162, 167, 170, 245, 257, 257, 282, 282, 287, 458, 458, 497, 497, 497, 640], "frequencies_at_zone_boundary_cm-1": {"q = (0, 1/2, 1)": [49, 50, 80, 105, 124, 125, 143, 146, 157, 161, 185, 195, 198, 225, 263, 292, 301, 324, 458, 500, 502, 516, 577, 613], "q = (1/2, 0, 1/2)": [71, 80, 88, 103, 114, 124, 136, 160, 170, 189, 196, 218, 219, 240, 243, 264, 277, 295, 454, 457, 498, 501, 625, 637], "q = (0, 0, 3/2)": [84, 84, 101, 101, 111, 122, 158, 158, 175, 175, 187, 211, 232, 232, 263, 263, 274, 279, 454, 454, 500, 500, 626, 648]}, "dispersion_cm-1": {"(ζ, 0, 0)": {"ζ = 0": [0, 0, 0, 88, 88, 131, 134, 149, 162, 167, 170, 207, 245, 257, 257, 282, 287, 307, 458, 458, 497, 497, 630, 640], "ζ = 3/8*": [61, 65, 85, 98, 116, 122, 134, 141, 173, 178, 191, 206, 229, 239, 250, 268, 287, 302, 457, 465, 496, 502, 620, 636], "ζ = 3/4*": [61, 80, 89, 108, 113, 127, 141, 153, 170, 176, 183, 206, 224, 243, 256, 261, 284, 302, 455, 468, 491, 512, 619, 631], "ζ = 9/8*": [64, 73, 92, 100, 108, 131, 146, 150, 168, 171, 180, 213, 231, 245, 252, 269, 285, 289, 455, 462, 497, 503, 623, 641], "ζ = 3/2": [49, 50, 80, 105, 124, 125, 143, 146, 157, 161, 185, 195, 198, 225, 263, 292, 301, 324, 458, 500, 502, 516, 577, 613]}, "(ζ, ζ, 0)": {"ζ = 0": [0, 0, 0, 88, 88, 131, 134, 149, 162, 167, 170, 207, 245, 257, 257, 282, 287, 307, 458, 458, 497, 497, 630, 640], "ζ = 1/6*": [41, 61, 68, 94, 103, 126, 136, 151, 160, 179, 181, 217, 233, 236, 264, 266, 280, 308, 456, 463, 497, 499, 623, 638], "ζ = 1/4*": [60, 79, 85, 106, 108, 124, 140, 142, 161, 186, 193, 218, 222, 226, 250, 266, 284, 310, 455, 469, 499, 502, 618, 630], "ζ = 1/3*": [72, 81, 85, 102, 124, 124, 133, 145, 162, 176, 193, 201, 219, 236, 241, 270, 297, 313, 455, 479, 500, 507, 613, 615], "ζ = 1/2": [49, 50, 80, 105, 124, 125, 143, 146, 157, 161, 185, 195, 198, 225, 263, 292, 301, 324, 458, 500, 502, 516, 577, 613]}, "(0, 0, ζ)": {"ζ = 0": [0, 0, 0, 88, 88, 131, 131, 151, 162, 162, 170, 237, 245, 257, 257, 282, 282, 289, 458, 458, 497, 497, 638, 640], "ζ = 3/8*": [29, 29, 40, 91, 91, 133, 133, 148, 165, 165, 171, 237, 246, 254, 254, 279, 279, 288, 457, 457, 498, 498, 634, 643], "ζ = 3/4*": [54, 54, 74, 99, 99, 139, 139, 141, 171, 171, 173, 230, 246, 246, 255, 272, 272, 287, 455, 455, 499, 499, 630, 646], "ζ = 9/8*": [74, 74, 98, 103, 103, 131, 150, 150, 176, 176, 181, 218, 236, 236, 266, 266, 266, 284, 454, 454, 500, 500, 627, 648], "ζ = 3/2": [84, 84, 101, 101, 111, 122, 158, 158, 175, 175, 187, 211, 232, 232, 263, 263, 274, 279, 454, 454, 500, 500, 626, 648]}}, "density_of_states": {"bin_width_cm-1": 40, "percent_of_modes": [1, 7, 13, 13, 13, 9, 9, 9, 0, 0, 0, 7, 10, 0, 1, 7, 0]}, "mean_frequency_cm-1": 264, "mean_frequency_by_element_cm-1": {"Zn": 192, "Zr": 242, "F": 279}, "debye_temperature_of_the_mean_frequency_K": 506, "widest_gap_cm-1": 130, "branch_groups": [{"branches": 18, "range_cm-1": [0, 324], "kinetic_energy_percent": {"F": 71, "Zn": 16, "Zr": 13}}, {"branches": 4, "range_cm-1": [454, 516], "kinetic_energy_percent": {"F": 86, "Zr": 14}}, {"branches": 2, "range_cm-1": [577, 648], "kinetic_energy_percent": {"F": 92}}], "zero_point_energy_meV_per_atom": 49.0, "vibrational_free_energy_meV_per_atom": {"50 K": 49, "100 K": 46, "200 K": 32, "298 K": 9, "600 K": -101, "1000 K": -304}, "vibrational_entropy_J_per_K_mol_atoms": {"50 K": 2.4, "100 K": 8.1, "200 K": 18.5, "298 K": 26.4, "600 K": 42.3, "1000 K": 54.7}, "isochoric_heat_capacity_J_per_K_mol_atoms": {"50 K": 5.0, "100 K": 11.6, "200 K": 18.3, "298 K": 21.2, "600 K": 23.8, "1000 K": 24.5}, "isochoric_specific_heat_at_298_K_J_per_g_K": 0.627, "mean_on_site_force_constant_N_per_m": {"Zn": 176, "Zr": 470, "F": 122}, "rms_displacement_along_one_axis_at_298_K_Å": {"Zn": 0.095, "Zr": 0.088, "F": 0.134}, "rms_displacement_along_one_axis_at_0_K_Å": {"Zn": 0.043, "Zr": 0.037, "F": 0.07}, "rms_displacement_by_axis_at_298_K_Å": {"Zn": {"c": 0.092, "perpendicular to c": 0.097}, "Zr": {"c": 0.085, "perpendicular to c": 0.09}, "F": {"c": 0.137, "perpendicular to c": 0.133}}}, "structure": {"cell": {"a": 5.379, "c": 14.042}, "sites": [["Zn", "3a", 0, 0, 0], ["Zr", "3b", 0, 0, 0.5], ["F", "18f", 0.0004, 0.4009, 0.7503]], "relaxed_in": "r²SCAN", "starting_structure": "a calculated one from the Open Quantum Materials Database"}, "ground_state": {"method": "r²SCAN", "program": "dft", "energy_above_hull_meV_per_atom": 15, "magnetic_order": "none"}, "notes_on_the_results": {"notes": ["The optical frequencies at Γ are without the shift of the longitudinal modes, which takes none above the highest.", "The zone's boundary is listed only where a wave doubles the cell. The softest mode there has 35% of its kinetic energy on Zr, 34% on F and 31% on Zn."]}, "run_times": {"this_property": ["r²SCAN single point, 43 runs: from 7 s (8 atoms, 128 k-points) to 44 s (16 atoms, 64 k-points) on 4 vCPUs (Intel Xeon), summing to 18 min.", "r²SCAN DFPT permittivity and Born charges with their ground state (8 atoms, 98 k-points, further k-points of its own for the field's response): 5 s on 16 vCPUs (Intel Xeon).", "phonopy, phonon spectrum and thermal properties from given force constants (8 atoms): 3 s on 4 vCPUs (Intel Xeon).", "phonopy, phonon density of states from given force constants (8 atoms): 2 s on 4 vCPUs (Intel Xeon).", "phonopy, phonon dispersion from given force constants (8 atoms): 1 s on 4 vCPUs (Intel Xeon).", "Together these used 72 vCPU-minutes."]}}